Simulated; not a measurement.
{"formula": "CaMg2Pd3", "space_group": "P4/mmm", "property": "electric field gradients and quadrupole couplings", "method": {"name": "r²SCAN", "program": "our DFT code", "known_error": "In our tests on 74 crystals, 83 quadrupole couplings of various elements lay typically 10% from the measured ones, and within 25% four times in five, though small ones can be far off."}, "notes": ["The gradients are for atoms at rest. Vzz is the tensor's principal value of largest size. A coupling is the size of eQVzz/h, for the isotope's tabulated quadrupole moment Q (Stone, IAEA, INDC(NDS)-0833, 2021). A site's number counts its element's sites in the structure's order."], "caution": "Some of these results are doubtful; see the notes after them.", "values": {"sites": {"Ca": {"Vzz_1e21_V_per_m2": -2.42, "asymmetry": 0.0, "isotope": "43Ca", "quadrupole_coupling_size_MHz": 2.39, "highest_NQR_line_MHz": 0.512}, "Mg": {"Vzz_1e21_V_per_m2": -0.05, "asymmetry": 0.0, "Vzz_axis": "along c", "isotope": "25Mg", "quadrupole_coupling_size_MHz": 0.241, "highest_NQR_line_MHz": 0.072}, "Pd1": {"Vzz_1e21_V_per_m2": -0.64, "asymmetry": 0.0, "isotope": "105Pd", "quadrupole_coupling_size_MHz": 10.2, "highest_NQR_line_MHz": 3.07}, "Pd2": {"Vzz_1e21_V_per_m2": 2.4, "asymmetry": 0.0, "isotope": "105Pd", "quadrupole_coupling_size_MHz": 38.2, "highest_NQR_line_MHz": 11.5}}}, "structure": {"cell": {"a": 3.245, "c": 10.004}, "sites": [["Ca", "1a", 0, 0, 0], ["Mg", "2g", 0, 0, 0.3454], ["Pd", "1d", 0.5, 0.5, 0.5], ["Pd", "2h", 0.5, 0.5, 0.1969]], "relaxed_in": "r²SCAN", "starting_structure": "a calculated one from the Alexandria database"}, "ground_state": {"method": "r²SCAN", "program": "our DFT code", "energy_above_hull_meV_per_atom": 42, "magnetic_order": "none"}, "notes_on_the_results": {"notes": ["The gradient at Pd1 and Pd2 is what is left of large parts that cancel. In our repeats of gradients over 0.3 × 10²¹ V/m² that passed our other checks, our DFT code's and VASP's sizes differed by over a quarter at 3 of 36 sites of Pd and 12 of 55 of Pt.", "At Ca, Pd1 and Pd2, a coarser mesh of k-points may change the gradient by up to a quarter, or by 0.04 × 10²¹ V/m² where it is small."]}, "run_times": {"this_property": ["Our DFT code, r²SCAN single point with electric field gradients (6 atoms, 3,888 k-points): 12 s on 16 vCPUs (AMD EPYC).", "Our DFT code, r²SCAN single point with electric field gradients (6 atoms, 1,800 k-points): 18 s on 4 vCPUs (AMD EPYC).", "Together these used 4.4 vCPU-minutes."]}}